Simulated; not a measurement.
{"formula": "Sc4MgCo3", "space_group": "P4/mmm", "property": "orbital make-up of the electronic states", "method": {"name": "r²SCAN, with Löwdin's projections of the states", "program": "our DFT code", "known_error": "In our tests on 61 crystals, our DFT code and VASP agreed within 0.05 eV on a centre and 1 point on a share nine times in ten, but another choice of orbitals often changes a share by 10 to 60% of itself, and typically moves a centre by 0.1 eV, or by 0.3 for an early metal's d and 0.7 for a metal's p."}, "notes": ["Our DFT code projects the states on free atoms' orbitals, made orthogonal by Löwdin's method, and our own script averages over energy, so counts and shares are approximate.", "A shell's centre is the mean energy of the middle 80% of its filled states, over all its element's atoms, and its marks are the means around their 10% and 90% points. Its count includes its share of the bonds, so a formally empty shell has one too.", "Energies are from the Fermi level, and states are counted down to −12 eV, or −17 for Sc 3d. A shell may have gaps between its marks, so its centre is a mean and needn't be a level. Weight in a distant band can pull a mark far out, and the centre too.", "Densities of states are of both spins, and are converged to about 5%, except beside narrow peaks and in dips. Those at the Fermi level are averaged over about 0.1 eV, so beside a steep edge they take in its tail.", "The rest of the states lies in shells that aren't named, such as most elements' outer s, or in no orbital, as between the atoms. Most metals' empty p shells aren't projected on, so their neighbours' counts and shares take in part of that weight.", "The d shell of Sc is wide enough to take in part of the neighbours' states, so its weight in the filled states and at the Fermi level can be too high.", "The remaining notes are on the crystal's structure and ground state.", "r²SCAN puts the magnetic metals Cr, Fe and Co too low in energy beside many of their compounds, so one that has been made can seem unstable, most of all where that element is among its competing phases.", "r²SCAN can give a metal moments that are too large, or that the real one lacks, and can choose the wrong order."], "values": {"filled_shells": {"Sc 3d": {"electrons_per_atom": 2.0, "centre_eV": -1.57, "lower_mark_eV": -3.2, "upper_mark_eV": -0.4}, "Co 3d": {"electrons_per_atom": 7.9, "centre_eV": -1.76, "lower_mark_eV": -2.9, "upper_mark_eV": -0.8}}, "states_at_the_fermi_level_per_eV_per_atom": 0.33, "mean_states_per_eV_per_atom_in_ranges_from_the_fermi_level": {"−1.5 to 0 eV": 1.27, "−0.3 to 0 eV": 0.48, "0 to 0.3 eV": 0.29, "0 to 1.5 eV": 0.55}, "shares_at_the_fermi_level_percent": {"Sc 3d": 48, "Co 3d": 15, "the rest": 38}, "states_at_the_fermi_level_per_eV_per_atom_of_its_element": {"Sc 3d": 0.32, "Co 3d": 0.13}}, "structure": {"cell": {"a": 3.164, "c": 14.119}, "sites": [["Sc", "2g", 0, 0, 0.1702], ["Sc", "2g", 0, 0, 0.3894], ["Mg", "1c", 0.5, 0.5, 0], ["Co", "1d", 0.5, 0.5, 0.5], ["Co", "2h", 0.5, 0.5, 0.2732]], "relaxed_in": "r²SCAN", "starting_structure": "a guess, made by putting other elements into another crystal's structure, and relaxing or resizing it with learned potentials"}, "ground_state": {"method": "r²SCAN", "program": "our DFT code", "energy_above_hull_meV_per_atom": 1, "magnetic_order": "ferromagnetic"}, "notes_on_the_results": {"notes": ["Within 1.5 eV of the Fermi level the density of states, per eV and atom and averaged over about 0.1 eV, is highest (1.92) at the lower end of that range. Within 1.5 eV of the Fermi level it is lowest (0.29) at +0.25 eV."]}, "run_times": {"this_property": ["Our DFT code, r²SCAN single point with density of states (8 atoms, 363 k-points, 2,205-point k-mesh for the density of states, spin-polarised): 31 s on 16 vCPUs (AMD EPYC)."]}}